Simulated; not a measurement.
{"layers_of": "CH3O", "formula": "CH3O", "series": "Only the coverage changes.", "face": "Ru(10-11)", "about": "Part of a network of reactions for the thermal atomic layer deposition of Ru on itself. The slab was cut from the crystal at rev-vdW-DF2's lattice (a = 2.711, c = 4.276 Å), and is 6.5 Å thick, with its lowest 50% of atoms held. In rev-vdW-DF2 its surface energy is 10% above that of the lowest face that was tried, (0001). In rev-vdW-DF2's tests of this slab with Cl, CO and an adatom, a finer k-mesh than the energies' moved an energy of adsorption by up to 0.02 eV (1.0%), a wider cell (where the site was the same) by 0.008 eV (0.4%), and more held layers by 0.09 eV (4.8%), where the percentages are of those energies' mean size.", "method": "Plane-wave PAW DFT in our DFT code. rev-vdW-DF2 made the structures and vibrations, from starts that learned potentials proposed, and r²SCAN+rVV10, optB88-vdW and RPBE are single points on those structures. optB88-vdW is close kin to rev-vdW-DF2, so their agreement shows little. RPBE has no dispersion, so it binds large fragments too weakly, to the slab and to each other. A star marks what is adsorbed. Energies are electronic, with no zero-point energy unless they say so. PET-MAD ran with D3 dispersion. The slab is Ru56, with its lowest 28 atoms held, in a cell of 0.93 nm² by 25 Å, with a dipole correction. Its k-mesh is 2×2 shifted for structures and 3×3 for energies, which are extrapolated from a Gaussian smearing of 0.2 eV. Each energy had a search for lower electronic states. rev-vdW-DF2's also tested for a magnet, and the other methods have spin only where it found one. Each layer is the lowest that was found with every copy whole and touching the slab, and with no atom of the slab over about 1.8 Å from its site. It has to repeat with the cell, so an order that doesn't fit is missed. Copies may not come within bonding distance, of about 1.25 single bonds, except by metal, Si or B atoms, or as bare P. Nothing here tests a layer against breaking up, or against a compound of the film.", "known_errors": ["Against 9 binding energies of H, O and small molecules on Ru, Rh and Ir, derived from measurements, the mean absolute error was 0.33 eV (29% of the mean size) in rev-vdW-DF2, 0.49 (43%) in r²SCAN+rVV10, 0.33 (29%) in optB88-vdW and 0.29 (25%) in RPBE. In rev-vdW-DF2, all of them were too strong. RPBE's error is mostly that of NH₃ and two alkanes, which it binds too weakly or not at all. In rev-vdW-DF2, 7 differences between them of over 0.2 eV (0.61 on average) were 25% off, and 100% had the right sign. So rev-vdW-DF2 missed our pass mark (0.2 eV and 25%, with differences under 50% off and 85% right in sign). Trends between faces are barely tested. No measured case had a halogen, a precursor or a large ligand, or was on Mo or a compound.", "Against the 7 densest layers seen in vacuum on Ru and Rh, the mean absolute error was 0.10 of a layer (17% of the mean size) in rev-vdW-DF2, 0.14 (23%) in r²SCAN+rVV10, 0.10 (17%) in optB88-vdW and 0.08 (14%) in RPBE. Ours end where one more molecule binds by under 30 kT, partly at assumed temperatures, and Cl's and Br's were 56% and 31% too dense in rev-vdW-DF2, though slow sticking may limit the measured ones. Against 2 measured falls of binding with coverage on Ru, the mean absolute error was 0.18 eV (41% of the mean size) in rev-vdW-DF2, 0.15 (34%) in r²SCAN+rVV10, 0.18 (40%) in optB88-vdW and 0.07 (16%) in RPBE. So rev-vdW-DF2 met our pass mark (20% in the layers, and 0.2 eV and 50% in the falls). No measured case was of a large ligand, or on Mo or a compound.", "For 42 random fragments and faces, a search twice as long from another seed differed by 0.010 eV a copy on average over 216 counts (4% of their mean change with coverage), and 0.24 at worst, where no atom of the slab had moved by over 0.8 Å. Where one had, it was 0.037 eV a copy on average over 69 counts (11% of their mean change with coverage), and 0.23 at worst.", "In 54 random cases with no spin in the narrower cells, VASP's r²SCAN+rVV10 gave the changes in a copy's mean energy with coverage within 0.011 eV of this program's on average (2.4% of their mean size), and 0.05 eV at worst."], "search": "At each count the learned potential PET-MAD began 64 to 112 relaxations, of ordered and random arrangements and of changes to the lowest. Another learned potential also ranked the lowest, with short anneals. DFT relaxed up to 5 of each count, and a lower one may exist.", "reaction": "CH4(g) + H2O(g) → CH3O* + 1.5 H2(g)", "how_to_read": "A further copy's energy is the mean for those added since the row before. Structures have z from the clean slab's highest atom, and leave out H. Distances between copies leave out H. Only the last listed copy vibrates, with everything else still, and it needn't be a typical one.", "clean_face_in_rev-vdW-DF2": {"sides_Å": [[9.76, 0.0], [-4.88, 9.49]], "repeats_of_its_smallest_cell": 7, "work_function_eV": 5.2, "highest_atoms_Å": "Ru 1.23 8.14 -2.28; Ru 1.23 5.43 -2.28; Ru 6.10 6.79 -2.28; Ru 1.23 2.72 -2.28; Ru 6.10 4.07 -2.28; Ru 1.23 0.01 -2.28; Ru 6.10 1.36 -2.28; Ru 3.48 6.78 -1.94; Ru 3.48 4.07 -1.94; Ru -1.40 5.43 -1.94; Ru 3.48 1.36 -1.94; Ru -1.40 2.72 -1.94; Ru -1.40 8.14 -1.94; Ru 8.35 0.00 -1.94; Ru 0.13 6.78 -0.28; Ru 0.13 4.07 -0.28; Ru 5.01 5.43 -0.28; Ru 0.13 1.36 -0.29; Ru 5.01 2.72 -0.28; Ru 5.01 8.14 -0.29; Ru 5.01 0.01 -0.28; Ru 2.35 8.14 0.00; Ru 2.35 5.43 0.00; Ru -2.53 6.78 0.00; Ru 2.35 2.72 0.00; Ru 7.22 4.07 0.00; Ru 2.35 0.01 0.00; Ru 7.22 1.36 0.00"}, "layers": [{"copies": 1, "per_nm²": 1.1, "each_further_copy_eV": {"rev-vdW-DF2": 0.07, "r²SCAN+rVV10": 0.04, "optB88-vdW": 0.01, "RPBE": 0.9, "range": "0.89 eV, 349% of their mean size (0.06 eV without RPBE)", "signs": "too near zero to tell"}, "in_rev-vdW-DF2": {"copies_by_their_bonds": {"O to 3 Ru": 1}, "bonds_to_the_slab_Å": {"O–Ru": "2.11 to 2.16"}, "mean_bader_charge_e": -0.46, "work_function_eV": 4.55, "largest_move_of_a_slab_atom_Å": 0.04, "the_last_copy's_wavenumbers_cm-1": "90 95 158 299 309 332 979 1125 1126 1403 1428 1429 2931 3017 3017", "structure_Å": "C 6.04 0.01 2.81; O 6.32 0.01 1.40"}}, {"copies": 3, "per_nm²": 3.2, "each_further_copy_eV": {"rev-vdW-DF2": 0.37, "r²SCAN+rVV10": 0.36, "optB88-vdW": 0.27, "RPBE": 1.18, "range": "0.91 eV, 167% of their mean size (0.10 eV without RPBE)", "signs": "agree"}, "mean_of_all_copies_eV": {"rev-vdW-DF2": 0.27, "r²SCAN+rVV10": 0.25, "optB88-vdW": 0.18, "RPBE": 1.09}, "in_rev-vdW-DF2": {"copies_by_their_bonds": {"O to 2 Ru": 2, "O to 3 Ru": 1}, "bonds_to_the_slab_Å": {"O–Ru": "2.09 to 2.18"}, "to_the_nearest_other_copy_Å": "3.59 to 3.66", "mean_bader_charge_e": -0.49, "work_function_eV": 3.97, "largest_move_of_a_slab_atom_Å": 0.11, "the_last_copy_is_bonded": "O to 3 Ru", "the_last_copy's_wavenumbers_cm-1": "96 101 154 290 303 342 981 1125 1128 1399 1422 1431 2924 3007 3012", "structure_Å": "C -3.02 5.43 2.79; O -2.21 5.42 1.61; C 3.95 0.89 2.58; O 3.87 -0.06 1.52; C 1.01 6.73 2.77; O 1.40 6.78 1.39"}}, {"copies": 4, "per_nm²": 4.3, "each_further_copy_eV": {"rev-vdW-DF2": 0.49, "r²SCAN+rVV10": 0.47, "optB88-vdW": 0.37, "RPBE": 1.47, "range": "1.10 eV, 157% of their mean size (0.12 eV without RPBE)", "signs": "agree"}, "mean_of_all_copies_eV": {"rev-vdW-DF2": 0.33, "r²SCAN+rVV10": 0.31, "optB88-vdW": 0.23, "RPBE": 1.18}, "in_rev-vdW-DF2": {"copies_by_their_bonds": {"O to 2 Ru": 4}, "bonds_to_the_slab_Å": {"O–Ru": "2.02 to 2.09"}, "to_the_nearest_other_copy_Å": "2.76 to 3.48", "mean_bader_charge_e": -0.48, "work_function_eV": 3.87, "largest_move_of_a_slab_atom_Å": 0.12, "the_last_copy's_wavenumbers_cm-1": "100 120 152 230 323 331 977 1103 1126 1392 1413 1413 2827 2934 2975", "structure_Å": "C -0.79 6.74 2.80; O -0.99 6.78 1.40; C 3.98 1.02 2.54; O 3.86 0.06 1.50; C -0.90 3.07 2.55; O -1.01 4.02 1.50; C 3.49 6.78 2.64; O 2.49 6.78 1.61"}}, {"copies": 6, "per_nm²": 6.5, "each_further_copy_eV": {"rev-vdW-DF2": 0.44, "r²SCAN+rVV10": 0.39, "optB88-vdW": 0.35, "RPBE": 1.41, "range": "1.06 eV, 164% of their mean size (0.09 eV without RPBE)", "signs": "agree"}, "mean_of_all_copies_eV": {"rev-vdW-DF2": 0.36, "r²SCAN+rVV10": 0.33, "optB88-vdW": 0.27, "RPBE": 1.26}, "in_rev-vdW-DF2": {"copies_by_their_bonds": {"O to 2 Ru": 3, "O to 3 Ru": 3}, "bonds_to_the_slab_Å": {"O–Ru": "2.08 to 2.22"}, "to_the_nearest_other_copy_Å": "3.03 to 3.32", "mean_bader_charge_e": -0.51, "work_function_eV": 3.22, "largest_move_of_a_slab_atom_Å": 0.13, "the_last_copy_is_bonded": "O to 3 Ru", "the_last_copy's_wavenumbers_cm-1": "96 148 207 281 305 344 984 1119 1125 1389 1413 1438 2915 2987 3030", "structure_Å": "C 6.86 5.30 2.84; O 7.65 5.34 1.66; C 3.30 3.94 2.70; O 2.33 3.98 1.66; C 0.93 6.71 2.78; O 1.33 6.83 1.41; C -0.70 2.33 2.55; O -0.90 1.33 1.56; C 5.41 1.11 2.75; O 5.54 1.30 1.35; C -3.91 8.45 2.77; O -3.52 8.26 1.41"}}, {"copies": 7, "per_nm²": 7.6, "each_further_copy_eV": {"rev-vdW-DF2": 0.86, "r²SCAN+rVV10": 0.85, "optB88-vdW": 0.69, "RPBE": 2.03, "range": "1.34 eV, 121% of their mean size (0.17 eV without RPBE)", "signs": "agree"}, "mean_of_all_copies_eV": {"rev-vdW-DF2": 0.44, "r²SCAN+rVV10": 0.41, "optB88-vdW": 0.33, "RPBE": 1.37}, "in_rev-vdW-DF2": {"copies_by_their_bonds": {"O to 2 Ru": 5, "O to 3 Ru": 2}, "bonds_to_the_slab_Å": {"O–Ru": "2.05 to 2.23"}, "to_the_nearest_other_copy_Å": "2.93 to 3.45", "mean_bader_charge_e": -0.5, "work_function_eV": 3.3, "largest_move_of_a_slab_atom_Å": 0.16, "the_last_copy_is_bonded": "O to 3 Ru", "the_last_copy's_wavenumbers_cm-1": "151 196 250 287 317 343 982 1114 1118 1385 1427 1435 2935 3006 3034", "structure_Å": "C 4.27 1.01 2.54; O 4.00 0.04 1.54; C 3.25 7.08 2.69; O 2.27 6.94 1.68; C 5.63 4.24 2.74; O 5.64 4.12 1.33; C -1.11 2.02 2.68; O -1.02 1.16 1.56; C -0.63 6.72 2.78; O -0.88 6.27 1.45; C 1.80 3.88 2.77; O 2.68 3.96 1.67; C -3.58 8.41 2.87; O -3.48 8.19 1.46"}}, {"copies": 8, "per_nm²": 8.6, "each_further_copy_eV": {"rev-vdW-DF2": 1.02, "r²SCAN+rVV10": 0.8, "optB88-vdW": 0.96, "RPBE": 2.5, "range": "1.70 eV, 129% of their mean size (0.22 eV without RPBE)", "signs": "agree"}, "mean_of_all_copies_eV": {"rev-vdW-DF2": 0.51, "r²SCAN+rVV10": 0.46, "optB88-vdW": 0.41, "RPBE": 1.51}, "in_rev-vdW-DF2": {"copies_by_their_bonds": {"O to 2 Ru": 5, "O to 3 Ru": 3}, "bonds_to_the_slab_Å": {"O–Ru": "2.07 to 2.22"}, "to_the_nearest_other_copy_Å": "2.74 to 3.21", "mean_bader_charge_e": -0.5, "work_function_eV": 3.05, "largest_move_of_a_slab_atom_Å": 0.13, "the_last_copy_is_bonded": "O to 3 Ru", "the_last_copy's_wavenumbers_cm-1": "172 232 285 301 337 347 972 1111 1118 1388 1428 1437 2936 3009 3040", "structure_Å": "C 5.68 4.18 2.74; O 5.65 4.10 1.33; C -0.72 6.92 2.70; O -0.91 6.26 1.46; C 3.60 1.45 2.57; O 2.49 1.35 1.70; C -0.90 2.26 2.57; O -0.93 1.29 1.55; C 6.47 0.00 2.87; O 6.30 0.03 1.45; C 3.53 6.87 2.56; O 2.42 6.83 1.68; C 1.74 4.16 2.76; O 2.68 4.11 1.69; C -3.62 8.45 2.84; O -3.48 8.17 1.45"}}, {"copies": 9, "per_nm²": 9.7, "each_further_copy_eV": {"rev-vdW-DF2": 1.38, "r²SCAN+rVV10": 1.4, "optB88-vdW": 1.2, "RPBE": 2.52, "range": "1.32 eV, 81% of their mean size (0.20 eV without RPBE)", "signs": "agree"}, "mean_of_all_copies_eV": {"rev-vdW-DF2": 0.61, "r²SCAN+rVV10": 0.56, "optB88-vdW": 0.5, "RPBE": 1.62}, "in_rev-vdW-DF2": {"copies_by_their_bonds": {"O to 2 Ru": 4, "O to 3 Ru": 3, "O to 1 Ru": 2}, "bonds_to_the_slab_Å": {"O–Ru": "1.97 to 2.25"}, "to_the_nearest_other_copy_Å": "2.72 to 3.04", "mean_bader_charge_e": -0.49, "work_function_eV": 3.35, "largest_move_of_a_slab_atom_Å": 0.14, "the_last_copy_is_bonded": "O to 3 Ru", "the_last_copy's_wavenumbers_cm-1": "195 216 261 301 341 380 979 1122 1139 1391 1415 1449 2938 3032 3078", "structure_Å": "C 4.10 1.77 2.51; O 3.99 2.78 1.52; C -2.76 8.14 2.76; O -2.02 8.14 1.55; C 3.63 8.14 2.96; O 3.88 8.16 1.57; C -0.77 5.03 2.51; O -0.89 4.02 1.52; C 5.60 5.23 2.72; O 6.15 5.38 1.41; C 0.59 8.14 2.75; O 0.69 8.14 1.33; C 7.22 2.14 3.15; O 7.27 1.25 2.06; C 2.34 4.66 3.14; O 2.40 5.55 2.06; C 0.72 1.56 2.72; O 1.27 1.42 1.41"}}, {"copies": 10, "per_nm²": 10.8, "each_further_copy_eV": {"rev-vdW-DF2": 3.3, "r²SCAN+rVV10": 3.01, "optB88-vdW": 3.28, "RPBE": 5.18, "range": "2.17 eV, 59% of their mean size (0.29 eV without RPBE)", "signs": "agree"}, "mean_of_all_copies_eV": {"rev-vdW-DF2": 0.87, "r²SCAN+rVV10": 0.81, "optB88-vdW": 0.78, "RPBE": 1.98}, "in_rev-vdW-DF2": {"copies_by_their_bonds": {"O to 2 Ru": 9, "O to 3 Ru": 1}, "bonds_to_the_slab_Å": {"O–Ru": "2.05 to 2.19"}, "to_the_nearest_other_copy_Å": "2.49 to 2.84", "mean_bader_charge_e": -0.5, "work_function_eV": 3.04, "largest_move_of_a_slab_atom_Å": 0.16, "the_last_copy_is_bonded": "O to 2 Ru", "the_last_copy's_wavenumbers_cm-1": "236 251 282 315 392 516 998 1117 1124 1397 1422 1481 2926 3014 3191", "structure_Å": "C 1.59 6.82 2.84; O 1.37 6.70 1.44; C 3.88 8.60 2.77; O 3.93 7.93 1.52; C -1.37 8.08 2.66; O -2.31 8.11 1.61; C -1.11 2.03 2.82; O -0.97 1.42 1.56; C 1.94 1.12 2.86; O 2.75 1.31 1.71; C -0.99 4.98 2.49; O -0.94 4.09 1.42; C 2.49 4.01 2.90; O 2.92 4.11 1.56; C 5.70 6.38 2.80; O 6.03 5.83 1.54; C 5.65 0.62 2.79; O 6.06 0.14 1.52; C 5.45 3.52 2.74; O 5.97 3.01 1.52"}}, {"copies": 11, "per_nm²": 11.9, "each_further_copy_eV": {"rev-vdW-DF2": 4.35, "r²SCAN+rVV10": 4.41, "optB88-vdW": 4.22, "RPBE": 5.61, "range": "1.39 eV, 30% of their mean size (0.19 eV without RPBE)", "signs": "agree"}, "mean_of_all_copies_eV": {"rev-vdW-DF2": 1.19, "r²SCAN+rVV10": 1.13, "optB88-vdW": 1.09, "RPBE": 2.31}, "in_rev-vdW-DF2": {"copies_by_their_bonds": {"O to 2 Ru": 5, "O to 3 Ru": 4, "O to 1 Ru": 2}, "bonds_to_the_slab_Å": {"O–Ru": "2.01 to 2.32"}, "to_the_nearest_other_copy_Å": "2.62 to 2.87", "mean_bader_charge_e": -0.49, "work_function_eV": 3.4, "largest_move_of_a_slab_atom_Å": 0.44, "the_last_copy_is_bonded": "O to 3 Ru", "the_last_copy's_wavenumbers_cm-1": "255 269 292 386 420 500 962 1114 1120 1386 1437 1462 2997 3123 3187", "structure_Å": "C 0.51 4.07 2.70; O 0.61 3.37 1.48; C 2.68 8.49 3.74; O 2.58 8.77 2.38; C -2.51 5.34 3.19; O -2.11 5.35 1.83; C -2.24 8.39 2.85; O -1.76 8.27 1.52; C 5.15 0.86 2.60; O 5.43 1.27 1.26; C 4.62 6.91 2.50; O 5.32 6.74 1.28; C 4.25 4.13 2.37; O 3.06 4.33 1.65; C 2.57 2.16 3.60; O 2.69 1.78 2.26; C 0.14 0.66 2.48; O 0.62 0.16 1.23; C 7.49 2.46 2.85; O 7.87 2.58 1.49; C 0.54 6.96 2.65; O 1.14 6.73 1.37"}}, {"copies": 12, "per_nm²": 13.0, "mean_of_all_copies_eV": {"rev-vdW-DF2": 1.39, "r²SCAN+rVV10": 1.36, "optB88-vdW": 1.27, "RPBE": 2.47}, "in_rev-vdW-DF2": {"copies_by_their_bonds": {"O to 1 Ru": 6, "O to 2 Ru": 3, "O to 3 Ru": 3}, "bonds_to_the_slab_Å": {"O–Ru": "1.93 to 2.20"}, "to_the_nearest_other_copy_Å": "2.60 to 2.83", "mean_bader_charge_e": -0.46, "work_function_eV": 3.77, "largest_move_of_a_slab_atom_Å": 1.39, "the_last_copy_is_bonded": "O to 3 Ru", "the_last_copy's_wavenumbers_cm-1": "311 352 393 401 436 469 974 1098 1157 1394 1422 1465 3095 3198 3245", "structure_Å": "C -2.80 8.24 4.36; O -2.77 8.16 2.96; C 2.26 5.02 3.46; O 2.24 5.21 2.08; C -0.33 3.38 2.41; O -0.77 4.22 1.38; C 2.39 1.89 3.15; O 2.29 2.57 1.94; C -0.11 6.55 2.88; O -0.64 6.90 1.62; C 7.11 2.08 3.21; O 6.95 1.41 1.99; C -0.08 0.18 2.51; O 0.60 0.18 1.25; C -0.29 9.49 2.61; O -0.78 10.01 1.38; C -2.65 5.32 4.23; O -2.64 5.30 2.83; C 2.34 8.42 3.50; O 2.31 8.06 2.14; C 4.86 3.46 2.39; O 5.52 3.89 1.20; C 4.60 6.51 2.71; O 5.18 6.73 1.42"}}], "denser_layers": "The search stopped once further copies bound over 3.5 eV more weakly than a lone one on PET-MAD. The last rows may lie past any real saturation.", "unevenness": "In rev-vdW-DF2 these counts lie above patches of a thinner and a denser layer: 11 (0.41 eV a cell). Either the copies gather into islands, or the denser layer rebuilds the face, or the cell or the search missed a lower arrangement.", "whether_the_methods_agree_on_further_copies": {"margin_eV": 0.05, "on_each_member's_sign": {"agree": 8, "disagree": 0, "too_close_to_tell": 1}, "on_each_pair's_order": {"agree": 32, "disagree": 0, "too_close_to_tell": 4}}, "doubts": ["Some of these results are doubtful; see the notes after them."], "notes_on_the_results": {"doubts": ["With 12 in the cell, atoms of the slab move by up to 1.4 Å, which the listed structures don't show. So those energies include a lifting of atoms or a rebuilding of the face, which wasn't searched for itself. They can lie several eV a cell above the lowest, so no further copy's energy is listed between such a row and the next."]}, "run_times": ["a search for a fragment's layers with the learned potential PET-MAD (116 atoms): 3,759 s on 16 vCPUs (AMD EPYC).", "anneals by molecular dynamics, and relaxations with a learned potential, and not DFT, 10 runs (61 to 116 atoms): 87 to 154 s each on one shared H100.", "relaxations with a learned potential, and not DFT, 10 runs (61 to 116 atoms): 1 to 3 s each on one shared H100.", "rev-vdW-DF2 relaxation of a slab in our DFT code, 41 runs (56 to 116 atoms): 26 to 475 s each on 16 vCPUs (AMD EPYC, Intel Xeon).", "rev-vdW-DF2 single point on a slab in our DFT code, with a search for lower electronic states, 12 runs (56 to 116 atoms): 19 to 727 s each on 16 vCPUs (AMD EPYC, Intel Xeon).", "r²SCAN+rVV10 single point on a slab in our DFT code, with a search for lower electronic states, 11 runs (56 to 116 atoms): 107 to 304 s each on 16 vCPUs (AMD EPYC, Intel Xeon).", "optB88-vdW single point on a slab in our DFT code, with a search for lower electronic states, 11 runs (56 to 116 atoms): 49 to 146 s each on 16 vCPUs (AMD EPYC, Intel Xeon).", "RPBE single point on a slab in our DFT code, with a search for lower electronic states, 11 runs (56 to 116 atoms): 29 to 128 s each on 16 vCPUs (AMD EPYC, Intel Xeon).", "rev-vdW-DF2 force constants of an adsorbate by finite differences in our DFT code, 10 runs (61 to 116 atoms): 316 to 1,496 s each on 16 vCPUs (AMD EPYC, Intel Xeon)."]}